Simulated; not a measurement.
{"formula": "MgTiO3", "space_group": "R-3", "property": "point defect", "of": {"defect": "Li on Mg's site"}, "method": {"name": "r²SCAN supercell at one k-point, searched from several starting structures in PBEsol, relaxed in VASP, given its energies by single points in our DFT code, corrected for its size, and set against HSE06's band edges", "program": "VASP 6.6.1 for the supercells' structures, with our DFT code for their energies, our DFT code for the band edges and the permittivity, and pydefect 0.10.1 for the correction", "known_error": "Twenty-four acceptors' levels were 0.26 eV from measured ones on average, and mostly too deep, and localised holes were up to 0.8 eV too deep; formation energies were 0.5 eV off for Schottky and Frenkel pairs, nearly all in halides, and a like calculation of neutral oxygen vacancies was 0.8 eV off. All those tests but the oxygen vacancies' had VASP's energies for the supercells, and not our DFT code's. The cells weren't relaxed again in our DFT code, which would usually change the energies only slightly. A capture's relaxation and emission peak are more sensitive to that."}, "notes": ["Charges from +3 to −1 were calculated, in a supercell of 80 atoms whose images lie 10.1 Å apart. There, at one mean-value k-point, away from Γ, VASP relaxed twelve defect structures with PBEsol, and then, with r²SCAN, the best at each charge that the defect held. A relaxation stops, often at its first step in the second functional, once it is predicted to gain under 4 meV more in the first or 8 meV in the second, and that gain is counted. One that runs out of steps may have up to 50 meV left. The size correction (after Kumagai and Oba) uses a static permittivity of 12 to 21 by axis.", "The remaining notes are on the crystal's structure and ground state.", "In a wide-gap oxide of Ti, V, Nb, Ta, Mo or W, the gap in r²SCAN is typically 0 to 15% below the measured edge of absorption, by our tests."], "caution": "Some of these results are doubtful; see the notes after them.", "values": {"host_band_gap_eV": 5.31, "stable_charges": [1, 0, -1], "transition_levels": [{"charges": "+1/0", "above_valence_band_eV": null, "below_conduction_band_eV": null}, {"charges": "0/-1", "above_valence_band_eV": 1.0, "below_conduction_band_eV": 4.31, "kind": "hole localised at the defect"}], "formation_energy_with_fermi_level_at_valence_band_top_eV": {"+1": null, "0": 1.97, "-1": 2.96}, "formation_energy_with_fermi_level_in_mid_gap_eV": 0.31, "growth_for_these_energies": {"favours_the_defect": "most", "chemical_potentials_from_elements_at_0_K_eV": {"Li": -3.07, "Mg": -5.11}, "in_equilibrium_with": ["O₂ gas at 1000 K and 1 bar", "solid MgTi₂O₅ from the Materials Project", "solid Li₂TiO₃ from the Materials Project"]}, "unpaired_electrons": {"+1": null, "0": 1, "-1": 0}, "capture_of_a_carrier": {"charge_before": 0, "captures": "electron", "zero_phonon_line_eV": 4.31, "relaxation_energy_eV": 1.23, "mean_phonon_energy_meV": 63, "huang_rhys_factor": 19.5, "classical_barrier_to_nonradiative_capture_eV": 1.94, "emission_peak_if_radiative_eV": 3.09, "emission_width_at_300_K_eV": 0.71}}, "structure": {"cell": {"a": 5.054, "c": 13.879}, "sites": [["Mg", "6c", 0, 0, 0.1454], ["Ti", "6c", 0, 0, 0.356], ["O", "18f", 0.0177, 0.3717, 0.92]], "relaxed_in": "r²SCAN", "starting_structure": "a measured one from the Crystallography Open Database"}, "ground_state": {"method": "r²SCAN", "program": "our DFT code", "energy_above_hull_meV_per_atom": 0, "magnetic_order": "none"}, "notes_on_the_results": {"notes": ["Aligned by the mean electrostatic potential, HSE06's valence-band top lies 0.72 eV below r²SCAN's, and its conduction-band bottom 0.56 eV above r²SCAN's, whose gap is 4.03 eV with the supercell's settings. Unless it is said below, a deep level stays put while those edges move, so its depth changes by that edge's shift.", "The formation energies and levels are from single points in our DFT code with r²SCAN, at the same k-point, on the structures that VASP relaxed: the perfect cell's and the defect's at charges of +3, +2, +1 and −1, and also as the trapped hole distorts it. The elements' energies are our DFT code's too, as the chemical potentials are. The structures, the spins, the orbitals that decide which states count and the relaxation that follows a capture are VASP's. So are r²SCAN's own gap and band edges above, and the energy by which the perfect crystal traps a carrier, which therefore compares only roughly with the energies here.", "The level (+1/0) isn't settled, since if the localised hole comes out too deep, it comes out too near the valence band. At the level (0/−1) the hole is localised on a single O (one with 1 Li, 1 Mg and 2 Ti neighbours). Its energy is taken from the orbital that it empties, in the distorted cell with that orbital filled, since r²SCAN would spread it out, and moves with the valence-band top from r²SCAN to HSE06.", "At a charge of −1, it has 6 O at 2.06 to 2.24 Å, where Mg had 6 O at 2.05 to 2.15 Å. At a charge of +1, it has 6 O at 2.01 to 2.26 Å, where Mg had 6 O at 2.05 to 2.15 Å, and one O atom has moved 0.7 Å off its site. At a charge of 0 the defect has the localised hole. 70% of its orbital is on one O, with 7% on another O nearby. The first O's 2 bonds to Ti, of 1.84 to 2.06 Å, lengthen by between 0.10 and 0.18 Å, its bond to Mg, of 2.02 Å, lengthens by 0.01 Å, and its bond to Li, of 2.24 Å, lengthens by 0.30 Å. The O moves 0.18 Å relative to those neighbours.", "At a charge of 0 the defect can capture an electron from the conduction-band bottom, which frees 4.31 eV. The atoms then move, by 2.0 amu^½ Å in mass-weighted distance, and give 1.23 eV to phonons, so the emission peaks at 3.09 eV. Of that relaxation, 0.31 eV is the correction for the cell's size, mostly for the ions' polarisation beyond it. The motion and its forces are only those within the cell. By the forces that set off that motion, the phonons' mean energy is 63 meV, and so the Huang–Rhys factor is 20. That makes the band 0.65 eV wide at half its height in the cold, and 0.71 eV at 300 K. The two states' parabolas cross 1.9 eV up, which is the classical barrier to capture without light. Any error in HSE06's gap passes into these energies. Stiff modes rule the phonons' mean energy, so the Huang–Rhys factor is a lower bound. The electron is taken from its band's edge, though by this method it first traps itself in this crystal, by 0.71 eV, which would lower the zero-phonon line by as much. In our tests in GaN, this method's emission peaks were 0.15 to 0.9 eV too low.", "By this method a hole also traps itself in the perfect crystal, by 0.70 eV, so no more than the rest of its depth binds it to the defect.", "O₂ is taken as no richer than at 1000 K and 1 bar, and all else is at 0 K. With the Fermi level less than 2.34 eV below the conduction-band bottom its energy is below zero, so it would form until it had pushed the Fermi level back.", "The charge 0 is stable by only 0.17 eV, which is within this method's error, so it may not be stable at all. This Li has no valence electron left to give once the defect's charge is −1, so at +1 the further holes are on the host's atoms, some of which may have formed a new bond. Only the nearest neighbours are listed, so longer bonds may be left out. In such a compound of Ti, HSE06's gap may be too wide as well as too narrow, and the levels' depths err with it. The edges' error also passes into the formation energies of charged states, and of those with a shallow or localised carrier.", "With two or more holes, this defect may have a lower structure than the search found, since two O atoms can then bond, and not every pair was tried. So the values that this is likeliest to change aren't given, and the others are for the structures that were found."]}, "run_times": {"this_property": ["Our DFT code, r²SCAN single point, 7 runs: from 4 s (10 atoms, 98 k-points) to 1.8 min (80 atoms, 1 k-point, spin-polarised, charged cell) on 4 vCPUs, summing to 4.8 min.", "Our DFT code, HSE06 single point with band energies (10 atoms, 4×4×4 k-mesh, bands at 4 k-points): 26 s on 16 vCPUs (AMD EPYC).", "Our DFT code, r²SCAN single point with band energies, 2 runs (10 atoms, 6×6×6 k-mesh): 7 s (bands at 4 k-points) and 15 s (bands at 18 k-points) on 4 vCPUs.", "Our DFT code, r²SCAN DFPT Γ-point phonons, permittivity and Born charges with their ground state (10 atoms, 98 k-points, 98-point k-mesh for the density and further k-points of its own for the field's response): 7 s on 16 vCPUs (AMD EPYC).", "pydefect, finite-size charge corrections, 21 runs: 2 to 3 s each on 4 vCPUs, summing to 49 s.", "Its runs, timed or not, include those on the perfect crystal, and any on an element, but not those behind its hull of competing phases."]}}